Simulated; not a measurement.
{"property": "capture of carriers at a defect's level", "host": "wurtzite AlN", "formula": "AlN", "space_group": "P6_3mc", "defect": "C on a site of N next to Zn on a site of Al", "symbol": "C_N–Zn_Al", "level": "(+2/+1)", "method": "Every value is calculated by DFT, and not measured, in our plane-wave PAW DFT code. Each is under its method's name: the screened hybrid HSE06; DD-r²SCAN, which is r²SCAN with a share of 1/ε∞ = 0.236 of unscreened exact exchange; the middle-range hybrid HISS; or plain r²SCAN, whose gap is too narrow. The cell has 160 sites, on r²SCAN's lattice, with one mean-value k-point and smooth cutoffs centred on 480 eV (HSE06 and HISS) and 510 eV (DD-r²SCAN and r²SCAN). Each charge's start came from a search of many sites, shapes and spins in r²SCAN and HSE06, on an earlier build. HSE06 relaxed those starts. To find two states that a downhill path joins, one charge's structure is then given the other charge and relaxed. Each method relaxed both states at those spins, and followed each along the line through the minima, with closed shells kept unpolarised. Lower electronic states were searched for at both minima's structures, and not at the other points. The points take a looser SCF tolerance than the default, which moved a test's energy by under 0.2 meV. Where the carrier leaves its orbital on the defect, the difference of the two curves is extended as a straight line. Levels have Kumagai and Oba's correction (Phys. Rev. B 89, 195205), and count from that method's own band edges. The ions beyond the cell are added, as a second vibration that a point charge displaces, to the relaxation energies, Huang–Rhys factors, light, barriers and cross-sections. Cross-sections follow Alkauskas, Yan and Van de Walle (Phys. Rev. B 90, 075202), on each method's anharmonic curves. All take HSE06's electron–phonon coupling with the bands within 26 meV of the edge, uncorrected for the cell's charge, and a point charge's Sommerfeld factor at HSE06's harmonic mean mass. That analysis is by our own code. There is no spin–orbit coupling, dispersion term, vibrational entropy or narrowing of the gap by vibrations.", "lab_check": {"result": "This kind missed most of the marks that were set before it was compared with measurements. Only its levels passed. The figures are HSE06's, mostly for Si, Ge and GaN, and no gate oxide or silicon nitride was checked.", "levels": "Passed in HSE06 and DD-r²SCAN, and missed in the other two. 55 of 57 were found, and missed by 0.13 eV on average (10% of the gap), and by up to 0.67. DD-r²SCAN's missed by 0.13, HISS's by 0.18 and r²SCAN's by 0.28. Differences within a host missed by 0.14 eV, which is 90% of their mean size, though those over 0.2 eV had the right sign in 93% of pairs. The only three in oxides (Ga₂O₃ and ZnO) were all about 0.4 eV too shallow (34 to 71% of their depth). HSE06's gaps of GaN and AlN are 8% too narrow, and the other hybrids' 5 to 16% too wide. Oxides' gaps may be further off.", "relaxation_energies": "Missed. 20 were too large by 0.17 eV on average (53% of the measured mean), as an offset and not a factor, and the other hybrids' were larger still. In GaN about 0.07 eV of that comes from how the measured ones are defined. Changes within a host were good to 28%, and those over 0.1 eV had the right sign in 96% of pairs. Ten phonon energies were 37% too low, largely as they leave out the ions beyond the cell.", "light": "Missed. All 16 energies were too low, by 0.45 eV on average (17%; DD-r²SCAN's missed by 12% and HISS's by 11%) and by up to 1.3 in ZnO, though changes over 0.2 eV within a host all had the right sign. Ten widths in GaN were within 11% on average, but their order was unreliable.", "cross_sections": "Missed badly. 30 of 44 got a value. The 16 that release under three times their relaxation energy were off by a median factor of 10, and by up to 10⁵. The other 14 were off by a median factor of about 6,000, and by up to 10¹⁰ or more, nearly all too low, as were all 7 at attractive centres.", "barriers": "Missed. The cross-sections' own had a value for only 11, which missed by 0.02 eV on average, or as much as their size. Of the 16 classical barriers on the curves, 8 were under 0.1 eV, and the rest were 0.12 to 2.3 eV. So a high barrier or a small cross-section here doesn't show that the real capture is slow."}, "known_error": "A random sample, of 69 levels of 25 defects, was repeated in HSE06 in a cell about twice as large, at one k-point. In gaps over 2 eV the levels moved by 0.3% of the gap on average, the relaxation energies by 1.5% of their mean and the barriers by 5% of theirs. In narrower gaps those were 1.3%, 7% and 27%, the last mostly in a few cases. Cross-sections typically moved under twofold, but at worst by over 10⁵ (in Ge). By the later, fuller set of those repeats, about one in nine distances between the minima, and one in seven Huang–Rhys factors, moved by 10% or more. Searching 26 crossings in all coordinates changed their barriers by about 20% of their mean, and lowered 5 by over 0.1 eV. In a small cell, VASP's HSE06 repeated 172 sums of the two relaxation energies to 0.3% of their mean in the wider gaps, and to 0.5% in the narrower. In one more it ended in another electronic state, and was 55% higher. A barrier that rests on an extended curve is rough. Searching 61 defects again, with three times the random moves, found a lower state at 7 of their 183 stable charges (4%).", "definitions": "Q is the mass-weighted distance along the straight line from the higher charge's minimum (x = 0) to the lower's (x = 1). A charge's relaxation energy is its energy at the other's structure above its own minimum. Its phonon energy is from the cell's curvature along Q about that minimum, and its Huang–Rhys factor counts the phonons in its relaxation. A barrier on the curves is the least classical energy at which the two states meet, with the carrier at its band's edge. Tunnelling or a crossing off the line can make a real activation energy far lower, and a repulsive centre's field adds to it. Marcus's is (released − λ)²/4λ, for the mean relaxation energy λ, where the two are within twofold. A capture is inverted if it releases more than the final charge's relaxation energy. Light's energies are vertical ones, between the level and that band's edge. They're given where they lie in the gap and both charges keep the carrier on the defect, and don't show that it glows. A width is at half height, for a Gaussian. It takes one vibration along the line for all those in the cell, and so is narrower than they would give wherever soft and stiff ones both take part. A cross-section is for direct capture by many phonons alone, into one final structure, and is the coefficient over √(3kT/m), with the density-of-states mass. It leaves out capture through excited or hydrogen-like states, other vibrations, Auger capture and light, so a real one can be far larger. The carrier is taken to be in its band, though many oxides trap holes by themselves. A host's atom between the sites, with an empty site beside it, has sometimes just swung aside by about 1 Å, with its bonds whole. A small v is a vacancy.", "notes_with_values_in_HSE06_unless_they_name_another_method": ["Some of these results are doubtful; see the notes after them."], "band_gap_eV": {"HSE06": 5.59, "DD-r²SCAN": 6.65, "HISS": 6.62, "r²SCAN": 4.91}, "level_above_valence_band_eV": {"HSE06": 2.42, "DD-r²SCAN": 2.85, "HISS": 2.85, "r²SCAN": 1.82}, "distance_between_the_minima_u½Å": {"HSE06": 2.34, "DD-r²SCAN": 2.31, "HISS": 2.32, "r²SCAN": 2.28}, "longest_move_of_an_atom_Å": {"HSE06": 0.29, "DD-r²SCAN": 0.3, "HISS": 0.3, "r²SCAN": 0.28}, "part_of_each_relaxation_energy_from_ions_beyond_the_cell_eV": 0.2, "states": [{"charge": 2, "net_spin_μB": 0, "structure_in_HSE06": "One C lies 0.37 Å from a 4-fold site of N, with 1 N at 1.17 Å and 1 Al at 1.94 Å. One Zn lies 0.53 Å from a 4-fold site of Al, with 3 N at 1.99 to 2.23 Å and 1 C at 2.51 Å. A 4-fold site of N is empty, 3.39 Å from the C and 1.53 Å from the Zn. Those two atoms are 2.51 Å apart. Of the host's other atoms, these have drawn apart: Al–N from 1.89 to 3.10 Å.", "relaxation_energy_eV": {"HSE06": 1.28, "DD-r²SCAN": 1.33, "HISS": 1.4, "r²SCAN": 1.17}, "phonon_energy_meV": {"HSE06": 38, "DD-r²SCAN": 38, "HISS": 38, "r²SCAN": 38}, "Huang_Rhys_factor": {"HSE06": 30.0, "DD-r²SCAN": 32.0, "HISS": 33.0, "r²SCAN": 27.0}}, {"charge": 1, "net_spin_μB": 1, "structure_in_HSE06": "One C lies 0.49 Å from a 4-fold site of N, with 1 N at 1.24 Å and 2 Al at 1.91 to 2.12 Å. One Zn lies 0.47 Å from a 4-fold site of Al, with 3 N at 2.00 to 2.14 Å and 1 C at 2.39 Å. A 4-fold site of N is empty, 3.34 Å from the C and 1.55 Å from the Zn. Those two atoms are 2.39 Å apart. Of the host's other atoms, these have drawn apart: Al–N from 1.89 to 3.04 Å.", "relaxation_energy_eV": {"HSE06": 1.28, "DD-r²SCAN": 1.34, "HISS": 1.4, "r²SCAN": 1.18}, "phonon_energy_meV": {"HSE06": 61, "DD-r²SCAN": 60, "HISS": 61, "r²SCAN": 60}, "Huang_Rhys_factor": {"HSE06": 20.0, "DD-r²SCAN": 21.0, "HISS": 21.0, "r²SCAN": 18.0}}], "electron_capture": {"reaction": "C_N–Zn_Al(+2) + e⁻ → C_N–Zn_Al(+1)", "centre": "attractive", "energy_released_eV": {"HSE06": 3.17, "DD-r²SCAN": 3.8, "HISS": 3.76, "r²SCAN": 3.09}, "barrier_on_the_curves_eV": {"HSE06": "not found, as the level stops moving", "DD-r²SCAN": "not found, as the level stops moving", "HISS": "not found, as the level stops moving", "r²SCAN": "not found, as the level stops moving"}, "Marcus's_barrier_eV": {"HSE06": 0.7, "DD-r²SCAN": 1.14, "HISS": 0.99, "r²SCAN": 0.78}, "emitted_light_eV": {"HSE06": 1.89, "DD-r²SCAN": 2.45, "HISS": 2.36, "r²SCAN": 1.91}, "its_width_at_0_K_eV": {"HSE06": 0.44, "DD-r²SCAN": 0.47, "HISS": 0.48, "r²SCAN": 0.42}, "absorbed_light_that_frees_the_carrier_eV": {"HSE06": 4.45, "DD-r²SCAN": 5.12, "HISS": 5.16, "r²SCAN": 4.26}, "no_cross_section": "The curves give none."}, "hole_capture": {"reaction": "C_N–Zn_Al(+1) + h⁺ → C_N–Zn_Al(+2)", "centre": "repulsive", "energy_released_eV": {"HSE06": 2.42, "DD-r²SCAN": 2.85, "HISS": 2.85, "r²SCAN": 1.82}, "Marcus's_barrier_eV": {"HSE06": 0.26, "DD-r²SCAN": 0.43, "HISS": 0.38, "r²SCAN": 0.09}, "emitted_light_eV": {"HSE06": 1.14, "DD-r²SCAN": 1.53, "HISS": 1.45, "r²SCAN": 0.65}, "its_width_at_0_K_eV": {"HSE06": 0.61, "DD-r²SCAN": 0.63, "HISS": 0.65}, "absorbed_light_that_frees_the_carrier_eV": {"HSE06": 3.7, "DD-r²SCAN": 4.19, "HISS": 4.26, "r²SCAN": 3.0}, "doubts_on_the_cross_section": "With the coupling at C_N–Zn_Al(+1) instead, HSE06 gives 1.9e-22 cm².", "direct_multiphonon_cross_section_at_300_K_cm²": {"HSE06": 4.3e-21, "DD-r²SCAN": 7.2e-23, "HISS": 3.4e-22, "r²SCAN": 2.7e-19}, "its_range_among_the_hybrids_in_decades": 1.8, "in_HSE06": {"coupling_eV_per_u½Å": 0.016, "coupling_taken_at": "C_N–Zn_Al(+2)", "Sommerfeld_factor_at_300_K": 0.0011, "coefficient_at_300_K_cm³_per_s": 4e-14, "cross_section_cm²": {"150 K": 3.6e-22, "450 K": 2.1e-20}, "its_activation_energy_near_300_K_eV": 0.1}}, "agreement_between_methods": {"the_level_lies": {"in the gap's lower half": "HSE06, DD-r²SCAN, HISS and r²SCAN"}, "the_electron's_capture_is": {"inverted": "HSE06, DD-r²SCAN, HISS and r²SCAN"}, "the_hole's_capture_is": {"inverted": "HSE06, DD-r²SCAN, HISS and r²SCAN"}, "range_of_λ_among_the_hybrids_as_percent_of_its_mean": 9}, "atoms_in_HSE06": {"orbital_that_takes_the_carrier": "By Löwdin's projections at x = 0.5 and one k-point, which can make like atoms differ, it has 48% on C1 (mostly p) and 24% on N1 (mostly p), and 2% on the half of the atoms that is furthest from the defect.", "bonds_and_near_distances_that_change_most_Å_from_+2_to_+1": ["Al6–C1 2.598 → 2.121", "Al5–N1 2.122 → 1.892", "Al5–C1 2.432 → 2.615", "C1–Zn1 2.511 → 2.391", "N1–Zn1 2.229 → 2.142", "Al6–N1 2.173 → 2.095"], "columns": "atom | place at x = 0, in Å from the defect's middle | move to x = 1, in Å | moments at x = 0 and 1, in μB | Bader charges likewise", "nearest_atoms": ["C1 | 1.91 0.16 -0.15 | -0.07 -0.19 -0.21 | 0.00 0.40 | 0.63 0.00", "Zn1 | -0.44 -0.55 0.38 | 0.06 0.03 -0.01 | 0.00 0.01 | 0.13 0.20", "N1 | 1.04 0.76 -0.64 | -0.03 0.11 0.17 | 0.00 0.24 | -1.72 -1.78", "Al1 | 3.51 -0.71 0.51 | -0.08 0.01 -0.04 | 0.00 0.06 | 2.47 2.47", "Al2 | -3.08 -0.54 0.37 | 0.02 0.01 0.00 | 0.00 0.00 | 2.31 2.25", "N2 | 0.07 -2.35 -0.28 | 0.00 -0.01 0.01 | 0.00 0.01 | -2.27 -2.26", "Al3 | -1.48 2.28 0.39 | 0.01 0.02 -0.01 | 0.00 0.01 | 2.28 2.28", "N3 | 0.07 -0.48 2.32 | -0.01 -0.01 0.01 | 0.00 0.00 | -2.28 -2.29", "Al4 | -1.47 0.37 -2.28 | 0.02 0.01 0.02 | 0.00 0.01 | 2.33 2.31", "Al5 | 1.60 2.50 0.43 | -0.05 -0.05 -0.01 | 0.00 0.04 | 2.48 2.48", "Al6 | 1.61 0.42 -2.71 | 0.00 -0.04 0.29 | 0.00 0.06 | 2.49 2.49", "N4 | 3.19 -0.51 -2.75 | 0.02 0.00 -0.03 | 0.00 0.04 | -2.47 -2.46"]}, "curves_in_HSE06": {"columns": "x | Q in u½Å | the cell's energy in eV above its own minimum, of C_N–Zn_Al(+2) | of C_N–Zn_Al(+1). Brackets mark a point that the curve leaves out, as one charge's electrons are changing their state there or before it, and a dash one that wasn't obtained.", "points": ["-1.25 | -2.93 | 2.615 | –", "-0.97 | -2.28 | 1.432 | (2.565)", "-0.71 | -1.65 | 0.660 | 1.923", "-0.40 | -0.94 | 0.181 | 1.491", "0.00 | 0.00 | 0.000 | 1.079", "0.25 | 0.59 | 0.055 | 0.775", "0.50 | 1.17 | 0.223 | 0.431", "0.75 | 1.76 | 0.545 | 0.130", "1.00 | 2.34 | 1.081 | 0.000", "1.27 | 2.98 | 1.964 | 0.202", "1.46 | 3.42 | 2.780 | 0.621", "1.67 | 3.92 | 3.916 | 1.417", "1.89 | 4.42 | (5.336) | 2.618"]}, "host_crystal": {"primitive_cell_Å": ["3.1071 0.0000 0.0000", "-1.5536 2.6908 0.0000", "0.0000 0.0000 4.9789"], "supercell_matrix": [[-4, 0, 0], [1, -2, 2], [2, 5, 0]], "nearest_image_Å": 12.4, "means_over_directions_in_r²SCAN": {"optical_permittivity": 4.24, "static_permittivity": 8.23, "mean_longitudinal_optical_phonon_meV": 113}, "masses_of_one_band_and_valley_in_HSE06": {"electron": {"density_of_states": 0.3, "harmonic_mean": 0.3}, "hole": {"density_of_states": 1.6, "harmonic_mean": 0.64}}}, "notes_on_the_results": {"notes_with_values_in_HSE06_unless_they_name_another_method": ["C_N–Zn_Al(+2) is never the lowest charge (a negative U), by at least 0.19 eV: +3 and 0 are equal at 1.08 eV from the valence band's edge.", "This C_N–Zn_Al(+1) lies 0.97 eV above the lowest that was found at that charge, which has a net spin of 3 μB against this one's 1. The level between the two charges' lowest states is at 1.45 eV from the valence band's edge.", "C_N–Zn_Al(+1) is never the lowest charge (a negative U), by at least 0.56 eV: +3 and 0 are equal at 1.08 eV from the valence band's edge.", "One carrier changes the net spin by only 1 μB, so no single capture joins the two charges' lowest states.", "In HSE06, DD-r²SCAN, HISS and r²SCAN the level stops moving along the line before it reaches the conduction band. An excited state, which an extended curve may follow, or other motions could still take it there, so this doesn't show that electrons are captured slowly."]}, "run_times": ["HSE06 relaxation and search for lower electronic states in our DFT code, 4 runs (160 atoms): 17 to 30 s each on one H100.", "HSE06 in our DFT code: both charges' relaxations, the points of both curves, and the searches for lower electronic states (160 atoms): 128 s on one H100.", "HSE06 relaxation of the perfect supercell, and band edges in the primitive cell, in our DFT code (160 atoms): 16 s on one H200.", "HSE06 electron–phonon couplings with the band edges in our DFT code (160 atoms): 81 s on one H100.", "DD-r²SCAN in our DFT code: both charges' relaxations, the points of both curves, and the searches for lower electronic states (160 atoms): 194 s on one H100.", "DD-r²SCAN relaxation of the perfect supercell, and band edges in the primitive cell, in our DFT code (160 atoms): 17 s on one H200.", "HISS in our DFT code: both charges' relaxations, the points of both curves, and the searches for lower electronic states (160 atoms): 223 s on one H100.", "HISS relaxation of the perfect supercell, and band edges in the primitive cell, in our DFT code (160 atoms): 34 s on one H200.", "r²SCAN in our DFT code: both charges' relaxations, the points of both curves, and the searches for lower electronic states (160 atoms): 490 s on 32 vCPUs (Intel Xeon 6975P-C).", "r²SCAN relaxation of the perfect supercell, and band edges in the primitive cell, in our DFT code (160 atoms): 12 s on one H200."]}